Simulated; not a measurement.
{"formula": "Y2Cu2In", "space_group": "P4/mbm", "property": "plasma frequency and Fermi velocity", "method": {"name": "r²SCAN", "program": "The DFT code and BoltzTraP2 26.3.1", "known_error": "In our tests on 28 metals, its plasma frequencies missed the measured ones by 13% in the median and were mostly too high, most of all in the magnets Fe and FeSn, at 1.7 and 2.6 times the measured."}, "notes": ["BoltzTraP2 interpolated the bands from 1575 irreducible k-points. The sums over the Fermi surface are at 300 K, without spin–orbit coupling. The plasma frequency is Drude's, unscreened. All electrons are taken to have one mean free path λ, which isn't calculated. Correlations that make electrons heavier are left out."], "values": {"plasma_frequency_eV": 3.92, "rms_fermi_velocity_1e5_m_per_s": 3.85, "resistivity_times_mean_free_path_1e-16_ohm_m2": 13.4, "lowest_plasma_frequency_eV": 3.27, "highest_plasma_frequency_eV": 4.98, "resistivity_times_mean_free_path_along_best_axis_1e-16_ohm_m2": 9.22, "resistivity_times_mean_free_path_along_worst_axis_1e-16_ohm_m2": 17.4}, "structure": {"cell": {"a": 7.503, "c": 3.744}, "sites": [["Y", "4g", 0.1739, 0.6739, 0], ["Cu", "4h", 0.381, 0.881, 0.5], ["In", "2b", 0, 0, 0.5]], "relaxed_in": "r²SCAN", "starting_structure": "a calculated one from the Materials Project"}, "ground_state": {"method": "r²SCAN", "program": "dft", "energy_above_hull_meV_per_atom": 0, "magnetic_order": "none"}, "notes_on_the_results": {"notes": ["The plasma frequency is 3.27 eV in the ab plane and 4.98 along c, with a root mean square of 3.92.", "The resistivity times λ is 17.4 × 10⁻¹⁶ Ω m² in the ab plane and 9.22 along c, with a harmonic mean of 13.4."]}, "run_times": {"this_property": ["r²SCAN single point with band energies (10 atoms, 216 k-points, bands at 48 k-points): 24 s on 4 vCPUs (AMD EPYC).", "r²SCAN single point with band energies, 9 runs (10 atoms, 216 k-points): from 10 s (bands at 110 k-points) to 41 s (bands at 788 k-points) on 16 vCPUs, summing to 3.5 min.", "BoltzTraP2, band interpolation and Boltzmann transport, 5 runs (10 atoms, 8 bands): from 4 s (48 irreducible k-points) to 43 s (1,575 irreducible k-points) on 4 vCPUs (AMD EPYC), summing to 64 s.", "Together these used 62 vCPU-minutes."]}}